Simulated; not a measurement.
{"formula": "Y2HfN3", "space_group": "I4/mmm", "property": "relaxed structure and formation energy", "method": {"name": "r²SCAN", "program": "dft", "known_error": "On compounds other than oxides and halides in our tests, it missed measured formation enthalpies by 0.06 eV per atom and volumes by 1.6% on average. Its competing phases and elements may have used any of our builds. Put on one zero, their energies agreed within 0.13 meV per atom in nine of ten, but about one magnetic run in fifty ended in another state."}, "notes": ["A learned potential took the relaxation's first steps, and DFT finished it. No distortion of lower symmetry was looked for, except any that an order of spins or orbitals brings, so the crystal may be unstable against one.", "The values with spin–orbit coupling rest on a further run, with no atom moved. All the others leave it out.", "The hull is built from a list of measured and predicted phases of these elements, in the same method. Most of those were relaxed by a learned potential and then loosely by DFT, which in a few left the potential's cell as it was.", "In our tests the cohesive energies of 22 transition metals missed by 0.4 eV per atom on average, and a compound carries its elements' errors in proportion.", "The states at the Fermi level are averaged over about 0.1 eV.", "A label such as N1 counts that element's sites, in the structure's order.", "The formation energy is relative to hcp Y (ferromagnetic in r²SCAN, unlike the real metal; the moments lower that metal by about 40 meV per Y atom), hcp Hf and N₂ molecules."], "values": {"formation_energy_eV_per_atom": -1.925, "energy_above_hull_meV_per_atom": 54, "cohesive_energy_eV_per_atom": 6.75, "band_gap_eV": 0.0, "states_at_fermi_level_per_eV_per_atom": 0.18, "unenhanced_sommerfeld_coefficient_mJ_per_K2_per_mol_of_atoms": 0.42, "density_g_per_cm3": 8.18, "volume_Å3_per_atom": 13.47, "magnetic_order": "none", "formation_energy_with_spin_orbit_eV_per_atom": -1.923, "band_gap_with_spin_orbit_eV": 0.0, "states_at_fermi_level_with_spin_orbit_per_eV_per_atom": 0.18, "dimensions_of_bonding": 3, "is_polar": false, "nearest_neighbours_Å": {"Hf–N": 2.24, "Y–N": 2.35}, "neighbours": {"Y": "6 N (1 at 2.35, 4 at 2.39 and 1 at 2.53 Å), 4 Hf at 3.34 Å and 8 Y (4 at 3.37 and 4 at 3.40 Å) [YN₆ octahedron]", "Hf": "6 N (2 at 2.24 and 4 at 2.38 Å), 8 Y at 3.34 Å and 4 Hf at 3.37 Å [HfN₆ octahedron]", "N1": "2 Y at 2.35 Å and 4 Hf at 2.38 Å", "N2": "1 Hf at 2.24 Å and 5 Y (4 at 2.39 and 1 at 2.53 Å)"}, "lowest_mixture_of_other_formulas": [{"formula": "YHfN2", "space_group": "R-3m", "share_of_atoms": 0.5, "formation_energy_eV_per_atom": -1.979, "structure_is_from": "Alexandria"}, {"formula": "Y5HfN6", "space_group": "C2/m", "share_of_atoms": 0.5, "formation_energy_eV_per_atom": -1.98, "structure_is_from": "Alexandria"}], "energy_above_that_mixture_meV_per_atom": 54}, "structure": {"cell": {"a": 3.371, "c": 14.232}, "sites": [["Y", "4e", 0, 0, 0.3352], ["Hf", "2a", 0, 0, 0], ["N", "2b", 0, 0, 0.5], ["N", "4e", 0, 0, 0.1572]], "relaxed_in": "r²SCAN", "before_relaxation": {"source": "a calculated one from the Alexandria database", "space_group": "I4/mmm", "cell": {"a": 3.385, "c": 14.296}, "sites": [["Y", "4e", 0, 0, 0.3354], ["Hf", "2a", 0, 0, 0], ["N", "2b", 0, 0, 0.5], ["N", "4e", 0, 0, 0.1569]]}}, "notes_on_the_results": {"notes": ["Through its 6 N, Y shares edges with 8 Y and 4 Hf, and corners with 5 Y (Y–N–Y 175 to 180°) and 1 Hf. Through its 6 N, Hf shares edges with 8 Y and 4 Hf, and corners with 2 Y and 4 Hf (Hf–N–Hf 180°).", "Another structure of this formula, one from OQMD in space group P-3m1, lies 45 meV per atom below the crystal. That structure has a formation energy of −1.970 eV per atom and 13.4 Å³ per atom, and is listed with 6 atoms in its primitive cell. On its own mesh of k-points, that structure's gap is zero in r²SCAN.", "No lower state came from starting with parallel spins."]}, "run_times": {"relaxation_and_ground_state": ["The learned potential PET-MAD, first guess at the structure, which DFT may not use (6 atoms): 14 s on 4 vCPUs (AMD EPYC).", "r²SCAN single point, 5 runs (6 atoms): from 7 s (100 k-points, spin-polarised) to 10 s (512 k-points, spin-polarised, light settings) on 4 vCPUs (AMD EPYC), summing to 41 s.", "r²SCAN relaxation (6 atoms, 512 k-points, 6 steps): 13 s on 4 vCPUs (AMD EPYC).", "r²SCAN single point with band energies (6 atoms, 512 k-points, bands at 255 k-points): 12 s on 4 vCPUs (AMD EPYC).", "r²SCAN single point with density of states (6 atoms, 243 k-points, 1,944-point k-mesh for the density of states): 9 s on 4 vCPUs (AMD EPYC).", "r²SCAN+SOC single point with density of states (6 atoms, 243 k-points, 1,944-point k-mesh for the density of states): 13 s on 16 vCPUs (AMD EPYC).", "Together these used 9.4 vCPU-minutes."]}}